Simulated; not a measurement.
{"formula": "Cs2Al2O3F2", "space_group": "C2/m", "property": "relaxed structure and formation energy", "method": {"name": "r²SCAN", "program": "dft", "known_error": "On oxides and halides in our tests, it missed measured formation enthalpies by 0.07 eV per atom and volumes by 1% on average. Its competing phases and elements may have used any of our builds. Put on one zero, their energies agreed within 0.13 meV per atom in nine of ten, but about one magnetic run in fifty ended in another state."}, "notes": ["A learned potential took the relaxation's first steps, and DFT finished it. No distortion of lower symmetry was looked for, except any that an order of spins or orbitals brings, so the crystal may be unstable against one.", "The hull is built from a list of measured and predicted phases of these elements, in the same method. Most of those were relaxed by a learned potential and then loosely by DFT, which in a few left the potential's cell as it was.", "A label such as Cs1 counts that element's sites, in the structure's order.", "The formation energy is relative to bcc Cs, fcc Al, O₂ molecules and F₂ molecules.", "Our list of phases has no other structure of this formula, so none was compared.", "The gap in r²SCAN is typically 20 to 30% too narrow, by our tests."], "structure": {"cell": {"a": 11.475, "b": 8.616, "c": 6.754, "beta": 90.8}, "sites": [["Cs", "4i", 0.0965, 0, 0.7347], ["Cs", "4i", 0.3494, 0, 0.3421], ["Al", "8j", 0.1271, 0.3078, 0.1263], ["O", "4e", 0.25, 0.25, 0], ["O", "4g", 0, 0.2581, 0], ["O", "4i", 0.3682, 0, 0.7979], ["F", "8j", 0.1263, 0.203, 0.3484]], "relaxed_in": "r²SCAN", "before_relaxation": {"source": "a guess, made by putting other elements into another crystal's structure, and relaxing or resizing it with learned potentials", "space_group": "C2/m", "cell": {"a": 11.43, "b": 8.668, "c": 6.769, "beta": 90.93}, "sites": [["Cs", "4i", 0.0947, 0, 0.7377], ["Cs", "4i", 0.3499, 0, 0.3412], ["Al", "8j", 0.1278, 0.3094, 0.1266], ["O", "4e", 0.25, 0.25, 0], ["O", "4g", 0, 0.2623, 0], ["O", "4i", 0.3653, 0, 0.7966], ["F", "8j", 0.1262, 0.2043, 0.3481]]}}, "values": {"formation_energy_eV_per_atom": -3.124, "energy_above_hull_meV_per_atom": 0, "cohesive_energy_eV_per_atom": 5.22, "band_gap_eV": 5.05, "gap_is_direct": true, "least_direct_gap_eV": 5.05, "density_g_per_cm3": 4.04, "volume_Å3_per_atom": 18.55, "magnetic_order": "none", "dimensions_of_bonding": 3, "is_polar": false, "nearest_neighbours_Å": {"Al–O": 1.73, "Al–F": 1.75, "Cs–O": 3.07}, "neighbours": {"Cs1": "5 O (2 at 3.07, 1 at 3.14 and 2 at 3.30 Å) and 4 F (2 at 3.14 and 2 at 3.16 Å)", "Cs2": "6 O at 3.08 to 3.57 Å, 4 F (2 at 3.10 and 2 at 3.31 Å) and 2 Al at 3.58 Å [1 more O at 3.68 Å]", "Al": "3 O at 1.73 Å and 1 F at 1.75 Å [AlO₃F tetrahedron, angles 104 to 114°]", "O1": "2 Al at 1.73 Å (180° apart) and 4 Cs (2 at 3.30 and 2 at 3.35 Å)", "O2": "2 Al at 1.73 Å (151° apart) and 4 Cs (2 at 3.07 and 2 at 3.57 Å)", "O3": "2 Al at 1.73 Å (146° apart) and 3 Cs (1 at 3.08, 1 at 3.14 and 1 at 3.39 Å)", "F": "1 Al at 1.75 Å and 4 Cs at 3.10 to 3.31 Å"}, "shortest_distances_of_other_pairs_Å": {"Al–Al": 3.31, "Cs–Cs": 3.84}, "lowest_mixture_of_other_formulas": [{"formula": "CsAlO2", "space_group": "Fd-3m", "share_of_atoms": 0.415, "formation_energy_eV_per_atom": -2.773, "structure_is_from": "the Materials Project"}, {"formula": "Cs3AlF6", "space_group": "I4/m", "share_of_atoms": 0.37, "formation_energy_eV_per_atom": -3.418, "structure_is_by_analogy": true}, {"formula": "CsAl11O17", "space_group": "P6_3/mmc", "share_of_atoms": 0.215, "formation_energy_eV_per_atom": -3.24, "structure_is_by_analogy": true}], "energy_above_that_mixture_meV_per_atom": -12}, "notes_on_the_results": {"notes": ["Through its 3 O and 1 F, Al shares corners with 3 Al (Al–O–Al 146 to 180°). That count leaves out Cs.", "The relaxed crystal is itself among the listed phases, one built by analogy with a form of K₂Al₂O₃F₂.", "No moments survive from a start with parallel spins.", "The band gap is direct, at Γ. The valence bands are as high at the zone-boundary point k = (0, 0, 0.5), to within 0.01 eV. Here k is in the reciprocal axes of the conventional cell."]}, "run_times": {"relaxation_and_ground_state": ["The learned potential PET-MAD, first guess at the structure, which DFT may not use (18 atoms): 14 s on 4 vCPUs (Intel Xeon).", "r²SCAN single point (18 atoms, 30 k-points, spin-polarised): 25 s on 4 vCPUs (Intel Xeon).", "r²SCAN single point (18 atoms, 147 k-points): 13 s on 16 vCPUs (Intel Xeon).", "r²SCAN relaxation (18 atoms, 30 k-points, 4 steps): 11 s on 16 vCPUs (Intel Xeon).", "r²SCAN single point with band energies (18 atoms, 30 k-points, bands at 77 k-points): 10 s on 16 vCPUs (Intel Xeon).", "r²SCAN single point with band energies (18 atoms, 30 k-points, bands at 21 k-points): 20 s on 4 vCPUs (Intel Xeon).", "Together these used 13 vCPU-minutes."]}}